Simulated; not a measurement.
{"formula": "CsInGeCl6", "space_group": "P312", "property": "relaxed structure and formation energy", "method": {"name": "r²SCAN+rVV10", "program": "dft"}, "notes": ["A learned potential took the relaxation's first steps, and DFT finished it. No distortion of lower symmetry was looked for, except any that an order of spins or orbitals brings, so the crystal may be unstable against one.", "The hull is built from a list of measured and predicted phases of these elements, in the same method. Most of those were relaxed by a learned potential and then loosely by DFT, which in a few left the potential's cell as it was.", "The formation energy is relative to bcc Cs, fcc In, diamond Ge and Cl₂ molecules.", "Our list of phases has no other structure of this formula, so none was compared.", "The gap of a halide in r²SCAN+rVV10 is typically 25 to 35% too narrow, by our tests."], "structure": {"cell": {"a": 6.735, "c": 7.683}, "sites": [["Cs", "1a", 0, 0, 0], ["In", "1d", "1/3", "2/3", 0.5], ["Ge", "1f", "2/3", "1/3", 0.5], ["Cl", "6l", 0.0156, 0.376, 0.3078]], "relaxed_in": "r²SCAN+rVV10", "before_relaxation": {"source": "a calculated one from the Alexandria database", "space_group": "P312", "cell": {"a": 6.908, "c": 7.753}, "sites": [["Cs", "1a", 0, 0, 0], ["In", "1d", "1/3", "2/3", 0.5], ["Ge", "1f", "2/3", "1/3", 0.5], ["Cl", "6l", 0.0154, 0.3835, 0.3079]]}}, "values": {"formation_energy_eV_per_atom": -1.482, "energy_above_hull_meV_per_atom": 63, "cohesive_energy_eV_per_atom": 3.19, "band_gap_eV": 3.27, "gap_is_direct": false, "least_direct_gap_eV": 3.47, "density_g_per_cm3": 2.93, "volume_Å3_per_atom": 33.54, "magnetic_order": "none", "dimensions_of_bonding": 3, "is_polar": false, "nearest_neighbours_Å": {"In–Cl": 2.53, "Ge–Cl": 2.67, "Cs–Cl": 3.43}, "neighbours": {"Cs": "6 Cl at 3.43 Å [CsCl₆ octahedron, angles 78 to 104°]", "In": "6 Cl at 2.53 Å [InCl₆ octahedron, angles 86 to 96°]", "Ge": "6 Cl at 2.67 Å [GeCl₆ octahedron, angles 81 to 96°]", "Cl": "1 In at 2.53 Å, 1 Ge at 2.67 Å (In–Cl–Ge 97°) and 1 Cs at 3.43 Å"}, "shortest_distances_of_other_pairs_Å": {"In–Ge": 3.89}, "lowest_mixture_of_other_formulas": [{"formula": "Cs3In2Cl9", "space_group": "R-3c", "share_of_atoms": 0.518, "formation_energy_eV_per_atom": -1.942, "structure_is_from": "the Materials Project"}, {"formula": "GeCl4", "space_group": "P2_1/c", "share_of_atoms": 0.278, "formation_energy_eV_per_atom": -1.155, "structure_is_from": "the Materials Project"}, {"formula": "InCl3", "space_group": "C2/m", "share_of_atoms": 0.148, "formation_energy_eV_per_atom": -1.461, "structure_is_by_analogy": true}, {"formula": "Ge", "share_of_atoms": 0.056}], "energy_above_that_mixture_meV_per_atom": 63}, "notes_on_the_results": {"notes": ["Through its 6 Cl, In shares edges with 3 Ge. Through its 6 Cl, Ge shares edges with 3 In. That count leaves out Cs.", "No moments survive from a start with parallel spins.", "The band gap is indirect, from a point near k = (0.22, 0.14, 0.47) to Γ. The least direct gap lies at Γ. Here k is in the reciprocal axes of the conventional cell."], "on_the_method": {"known_error": "On compounds with a large volume per atom in our tests, it missed measured formation enthalpies by 0.06 eV per atom and volumes by 1.7% on average. Its competing phases and elements may have used any of our builds. Put on one zero, their energies agreed within 0.13 meV per atom in nine of ten, but about one magnetic run in fifty ended in another state."}}, "run_times": {"relaxation_and_ground_state": ["The learned potential PET-MAD, first guess at the structure, which DFT may not use (9 atoms): 12 s on 4 vCPUs (AMD EPYC).", "r²SCAN+rVV10 single point, 2 runs (9 atoms): 19 s (48 k-points, spin-polarised) and 19 s (150 k-points) on 4 vCPUs (Intel Xeon).", "r²SCAN+rVV10 relaxation (9 atoms, 48 k-points, 7 steps): 31 s on 4 vCPUs (Intel Xeon).", "r²SCAN+rVV10 single point with band energies, 2 runs (9 atoms, 48 k-points): 13 s (bands at 14 k-points) and 21 s (bands at 34 k-points) on 4 vCPUs (Intel Xeon).", "Together these used 7.7 vCPU-minutes."]}}